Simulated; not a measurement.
{"formula": "TaMnFe4", "space_group": "F-43m", "property": "Bader charges", "method": {"name": "r²SCAN, with Bader's analysis of the density", "program": "our DFT code", "known_error": "In our tests on over 100 crystals, our DFT code's and VASP's mean charges of an element differed by 0.01 e in the median, and by about 0.3 e at most, in perchlorates, where our DFT code's match a calculation with all the electrons."}, "notes": ["A Bader charge is not an oxidation state: in a salt it's usually smaller, and in an alloy it also counts how the atoms share the space.", "Our own script averages the atoms' charges, and gives any maximum of the density on a bond between two like atoms of a non-metal or metalloid to those atoms.", "Electrons between the atoms, as in an electride, count as an atom's unless the density has a maximum there.", "The values leave out spin–orbit coupling.", "The remaining notes are on the crystal's structure and ground state.", "The magnetic orders were compared without spin–orbit coupling, which is strong on Ta, and can change which is lowest.", "r²SCAN can give a metal moments that are too large, or that the real one lacks, and can choose the wrong order."], "structure": {"cell": {"a": 6.78}, "sites": [["Ta", "4a", 0, 0, 0], ["Mn", "4c", 0.25, 0.25, 0.25], ["Fe", "16e", 0.6244, 0.6244, 0.6244]], "relaxed_in": "r²SCAN", "starting_structure": "a calculated one from the Alexandria database"}, "values": {"mean_charges_e": {"Ta": 0.97, "Mn": 0.4, "Fe": -0.34}, "mean_basin_volumes_Å3": {"Ta": 15.3, "Mn": 12.4, "Fe": 12.6}}, "ground_state": {"method": "r²SCAN", "program": "our DFT code", "energy_above_hull_meV_per_atom": 0, "magnetic_order": "ferrimagnetic"}, "run_times": {"this_property": ["Our DFT code, r²SCAN single point with Bader charges (6 atoms, 11×11×11 k-mesh, spin-polarised): 49 s on 4 vCPUs (AMD EPYC)."]}}